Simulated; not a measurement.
{"formula": "Ti4GaSiN2", "space_group": "P-6m2", "property": "orbital make-up of the electronic states", "method": {"name": "r²SCAN, with Löwdin's projections of the states", "program": "our DFT code", "known_error": "In our tests on 61 crystals, our DFT code and VASP agreed within 0.05 eV on a centre and 1 point on a share nine times in ten, but another choice of orbitals often changes a share by 10 to 60% of itself, and typically moves a centre by 0.1 eV, or by 0.3 for an early metal's d and 0.7 for a metal's p."}, "notes": ["Our DFT code projects the states on free atoms' orbitals, made orthogonal by Löwdin's method, and our own script averages over energy, so counts and shares are approximate.", "A shell's centre is the mean energy of the middle 80% of its filled states, over all its element's atoms, and its marks are the means around their 10% and 90% points. Its count includes its share of the bonds, so a formally empty shell has one too.", "What a shell has below the lowest energy that is counted, as in the 2s bands of N, O and F, is left out, so its count can be short.", "Energies are from the Fermi level, and states are counted down to −12 eV, or −17 for Ga 4s. A shell may have gaps between its marks, so its centre is a mean and needn't be a level. Weight in a distant band can pull a mark far out, and the centre too.", "Densities of states are of both spins, and are converged to about 5%, except beside narrow peaks and in dips. Those at the Fermi level are averaged over about 0.1 eV, so beside a steep edge they take in its tail.", "The rest of the states lies in shells that aren't named, such as most elements' outer s, or in no orbital, as between the atoms. Most metals' empty p shells aren't projected on, so their neighbours' counts and shares take in part of that weight."], "structure": {"cell": {"a": 2.991, "c": 12.993}, "sites": [["Ti", "2g", 0, 0, 0.3459], ["Ti", "2h", "1/3", "2/3", 0.1665], ["Ga", "1a", 0, 0, 0], ["Si", "1d", "1/3", "2/3", 0.5], ["N", "2i", "2/3", "1/3", 0.2543]], "relaxed_in": "r²SCAN", "starting_structure": "a calculated one from the Open Quantum Materials Database"}, "values": {"filled_shells": {"Ti 3d": {"electrons_per_atom": 2.8, "centre_eV": -2.81, "lower_mark_eV": -6.3, "upper_mark_eV": -0.4}, "Ga 4s": {"electrons_per_atom": 1.2, "centre_eV": -6.34, "lower_mark_eV": -9.3, "upper_mark_eV": -3.0}, "Ga 4p": {"electrons_per_atom": 2.3, "centre_eV": -3.01, "lower_mark_eV": -7.5, "upper_mark_eV": -1.2}, "Si 3p": {"electrons_per_atom": 2.9, "centre_eV": -3.82, "lower_mark_eV": -8.0, "upper_mark_eV": -1.7}, "N 2p": {"electrons_per_atom": 4.1, "centre_eV": -5.67, "lower_mark_eV": -6.8, "upper_mark_eV": -4.6}}, "states_at_the_fermi_level_per_eV_per_atom": 0.47, "mean_states_per_eV_per_atom_in_ranges_from_the_fermi_level": {"−1.5 to 0 eV": 0.38, "−0.3 to 0 eV": 0.43, "0 to 0.3 eV": 0.45, "0 to 1.5 eV": 0.68}, "shares_at_the_fermi_level_percent": {"Ti 3d": 85, "Si 3p": 5, "Ga 4p": 4, "N 2p": 3, "the rest": 4}, "states_at_the_fermi_level_per_eV_per_atom_of_its_element": {"Ti 3d": 0.8, "Ga 4s": 0.006, "Ga 4p": 0.14, "Si 3p": 0.19, "N 2p": 0.049}}, "ground_state": {"method": "r²SCAN", "program": "our DFT code", "energy_above_hull_meV_per_atom": 45, "magnetic_order": "none"}, "notes_on_the_results": {"notes": ["Within 1.5 eV of the Fermi level the density of states, per eV and atom and averaged over about 0.1 eV, is highest (0.93) at +1.45 eV. Within 1.5 eV of the Fermi level it is lowest (0.32) at −0.30 eV."]}, "run_times": {"this_property": ["Our DFT code, r²SCAN single point with density of states (8 atoms, 588 k-points, 3,125-point k-mesh for the density of states): 43 s on 4 vCPUs (AMD EPYC)."]}}